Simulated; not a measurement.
{"property": "adsorption energy beyond DFT", "adsorbate": "HNMe2", "adsorbate_name": "dimethylamine", "adsorbate_formula": "C2H7N", "surface": "bare cubic TaN(100), distorted", "series": ["Adsorption of ammonia and the methylamines on bare cubic TaN(100), distorted, changing the number of methyl groups", "Adsorption of the secondary amines on bare cubic TaN(100), distorted, changing the alkyl groups", "Adsorption of HNMe2 on the bare (100) faces of cubic nitrides and carbides, changing the compound"], "definition": "The energy of the slab with one adsorbate, less those of the relaxed clean slab and the free adsorbate, so that a negative one means binding. It has no zero-point, thermal or spin–orbit term.", "slab": "The slab was cut from the bulk crystal, with 3 atomic layers. The lowest is held at the bulk's places. The best arrangements from annealing with the learned potential PET-MAD-S were at most 0.01 eV lower in DFT. Its cell has 48 Ta and 48 N, and one adsorbate on one side, which is 0.65 per nm².", "structures": "A value beyond DFT is from single points on r²SCAN+rVV10's lattice and structures, and not at its own minimum. The structure with the adsorbate is the lowest found in which it stays whole, from poses that learned potentials proposed. Its N is bonded to 1 Ta of the surface.", "methods": {"RPA": "Exact exchange and the RPA's correlation on PBEsol's orbitals, with PAW, cutoffs of 570 eV for the orbitals and 200 eV for the response, and the DFT code's own corrections for that cutoff and for the mesh. It takes the whole slab, without spin, in a cell 22 Å high, with a shifted 2×2 mesh, and the free adsorbate in a box. The slab has Fermi–Dirac smearing of 0.1 eV.", "the functionals": "Plane-wave PAW DFT, with a dipole correction and Gaussian smearing of 0.2 eV, extrapolated to none. r²SCAN+rVV10 relaxed the slabs at a cutoff of 570 eV with a Γ-centred 3×3 mesh. rev-vdW-DF2 and vdW-DF2 each relaxed the lowest structure and its references again, with no search of its own (so a looser form may be lower in it) and with the slab scaled to its own lattice, at 510 eV (570 for vdW-DF2). The free adsorbate is in a box, at Γ with 0.01 eV of smearing, relaxed from a conformer that the learned potential OrbMol chose. The DFT code's cutoffs are the middle of a smooth edge, and its single points have its search for lower electronic states. The slab's runs have no spin."}, "known_errors": {"beyond DFT": "This sort of face and adsorbate is unchecked against measurements. In tests of convergence alone, a finer mesh or a higher response cutoff moved the RPA by 0.01 eV (1%) on average.", "the functionals": "Against 5 measured energies of small molecules on RuO₂, IrO₂ and TiN, r²SCAN+rVV10 failed our check. It missed them by 0.47 eV on average (41% of their mean), mostly binding too strongly. The other methods' errors in the energies were 31% in rev-vdW-DF2, 17% in vdW-DF2 and 36% in RPBE. Against the RPA on its own structures, on Cu, Ru, Mo and TiN, r²SCAN+rVV10 bound molecules more strongly by 0.42 eV on average (44%, in 38 cases), and atoms and radicals by 0.45 eV (12%, in 17). rev-vdW-DF2 did so by 21% and 13%. In 70 random cases, two searches that were at least as thorough as this one differed by over 0.05 eV in five (by up to 1.2 eV, or about 50%), and in a sixth only one of them found a minimum with the molecule whole. So a lower structure is missed in a few per cent or more. In 25 cases, 1.3 to 2 times the area moved the energy by 0.02 eV on average (1%), and 0.19 at most. On ten metallic faces two more held layers moved CO's and O's energies by 0.06 eV on average (2%), and by 0.13 at most. "}, "notes": ["Real cubic TaN has vacancies. This perfect, thin slab distorts, which lifts one top N in four and lowers the energy by about 0.17 eV for each top Ta. That pattern is this cell's, not a measured one, and an adsorbate can change it.", "The energies here count from a higher, metastable form."], "adsorption_energy_eV": {"RPA": -1.42, "r²SCAN+rVV10": -1.6, "rev-vdW-DF2": -1.45, "vdW-DF2": -1.28}, "agreement": "All the methods agree on the sign.", "structure": {"about": "In Å, from the slab's nearest atom, with z along the outward normal.", "cell_ang": [[12.409, 0.0, 0.0], [0.0, 12.409, 0.0], [0.0, 0.0, 26.0]], "adsorbate": ["C 0.08 1.44 2.96", "N 0.08 0.10 2.34", "C 1.10 -0.74 2.99", "H -0.77 2.02 2.58", "H 0.01 1.37 4.05", "H 1.01 1.95 2.70", "H -0.83 -0.33 2.51", "H 1.04 -1.76 2.61", "H 0.96 -0.74 4.08", "H 2.09 -0.35 2.76"], "nearest_atoms_of_the_slab": ["Ta 0.00 0.00 0.00", "N -1.48 -1.54 0.59", "N -1.54 1.60 0.23", "N 1.66 -1.53 0.04", "N 1.61 1.60 0.07", "Ta -0.05 3.23 -0.09", "Ta 3.31 0.11 -0.09", "Ta -0.06 -3.00 -0.08", "Ta -2.91 -0.09 -0.05", "N -1.46 4.69 0.64", "Ta -2.90 3.26 -0.06", "Ta 3.30 3.05 -0.08", "Ta 3.30 -3.16 -0.08", "N 4.76 -1.52 0.24", "N 1.66 4.69 0.06", "N 1.59 -4.62 0.06", "N 4.71 1.58 0.63"]}, "run_times": ["the RPA on PBEsol's orbitals, in the DFT code, 2 runs (96 to 106 atoms): 456 to 464 s each on one H200.", "the RPA on PBEsol's orbitals, for the free adsorbate, in the DFT code (10 atoms): 26 s on one H100."]}